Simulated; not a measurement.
{"formula": "Tl2Sc2NpS6", "space_group": "C2/m", "property": "Bader charges", "method": {"name": "r²SCAN+rVV10, with Bader's analysis of the density", "program": "our DFT code", "known_error": "In our tests on over 100 crystals, our DFT code's and VASP's mean charges of an element differed by 0.01 e in the median, and by about 0.3 e at most, in perchlorates, where our DFT code's match a calculation with all the electrons."}, "notes": ["A Bader charge is not an oxidation state: in a salt it's usually smaller, and in an alloy it also counts how the atoms share the space.", "Our own script averages the atoms' charges, and gives any maximum of the density on a bond between two like atoms of a non-metal or metalloid to those atoms.", "The values leave out spin–orbit coupling.", "The remaining notes are on the crystal's structure and ground state.", "A partly filled 5f shell has several states in r²SCAN, and a calculation can end in one that is up to 0.1 eV per atom above the lowest, with another gap and another ranking of the magnetic orders.", "The ground state's moments on neptunium are the spins alone, without the orbital moments that spin–orbit coupling brings. The real moments on neptunium, and their order, may be quite different, or they may vanish.", "r²SCAN puts the filled 5f levels of neptunium too high and the empty ones too low, so the real gap may be much wider than r²SCAN's.", "With spin–orbit coupling a gap in r²SCAN+rVV10 is usually too narrow, so it needn't be nearer the real one than the gap without.", "r²SCAN+rVV10 can choose the wrong magnetic order, or give one to a crystal that really has none."], "caution": "The crystal's structure or ground state is in some doubt; see the notes after the results.", "structure": {"cell": {"a": 6.597, "b": 11.482, "c": 7.794, "beta": 106.4}, "sites": [["Tl", "4g", 0, 0.1656, 0], ["Sc", "4h", 0, 0.333, 0.5], ["Np", "2c", 0, 0, 0.5], ["S", "4i", 0.2795, 0, 0.3083], ["S", "8j", 0.234, 0.1717, 0.6913]], "relaxed_in": "r²SCAN+rVV10", "starting_structure": "a calculated one from the Alexandria database"}, "values": {"mean_charges_e": {"Tl": 0.65, "Sc": 1.87, "Np": 2.02, "S": -1.18}, "mean_basin_volumes_Å3": {"Tl": 30.6, "Sc": 10.2, "Np": 18.7, "S": 29.4}}, "ground_state": {"method": "r²SCAN+rVV10", "program": "our DFT code", "energy_above_hull_meV_per_atom": 22, "magnetic_order": "antiferromagnetic", "kind_of_order_is_decided_in_this_method": false}, "notes_on_the_results": {"notes": ["The basins leave out 2% of the cell, where the density is under 0.001 electrons per bohr³.", "The remaining notes are on the crystal's structure and ground state.", "The magnetic order is undecided, since the orders that were compared may have ended in different structures or states."]}, "run_times": {"this_property": ["Our DFT code, r²SCAN+rVV10 single point with Bader charges (22 atoms, 90 k-points, spin-polarised): 4.4 min on 16 vCPUs (Intel Xeon)."]}}